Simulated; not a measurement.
{"material": "amorphous Ta₈₃La₁₇ oxide", "family": "optical oxide films and glasses", "design": {"base": "Ta", "second": "La", "second_percent": 17, "third": null, "third_percent": 0, "fourth": null, "fourth_percent": 0}, "nominal_atomic_percent": {"La": 5.11, "O": 69.97, "Ta": 24.92}, "method": "One cell of this glass, which learned potentials quenched from the melt and DFT then relaxed. One cell's values scatter about the glass's. Springs kept the hot anions from pairing. So fast a quench leaves more disorder than a real glass has, and the composition may really crystallise or unmix. VASP then calculated the cells in r²SCAN+rVV10 at one k-point, without spin. A cell counts as relaxed if no force is over 0.15 eV/Å. A learned potential proposes how the ions follow a strain or a field, and directions in which it slides are pinned. That can leave one cell's modulus a fifth too high. The moduli are Voigt's averages, an upper bound. Neighbours are counted within 1.32 times the cation's usual distance to its three nearest anions, and their means are over the cations. The mean bond length averages each kind of bond's median. The formation energy is from the elements' crystals and molecules, whose runs had their own cutoff and k-meshes, with no correction. The electrons' responses are plain r²SCAN's. The spectrum is of independent electrons on a finer mesh, with the empty bands raised by HSE06's shift. Tauc's line is fitted where α is 30,000 to 200,000 per cm, and no gap is given where it ends well below the cells' lowest transitions. The index is at 633 nm, from ε∞ in a finite field, with that spectrum's dispersion.", "check_against_measurements": {"summary": "Against measurements on dense films and bulk glasses of oxides and oxynitrides, this method's mean error, and its root-mean-square error in a change, were: density 1% low and 5% (45 cases); Young's modulus 18% low and 21% (29 cases); index 1% high and 3% (34 cases); dielectric constant κ 3% low and 37% (76 cases); Tauc gap 13% low and 23% (31 cases, and 1 with no value). Over amorphous materials of all sorts, they were 1% high and 2% for 50 bond lengths, and 1% high and 13% for 53 coordination numbers. No formation energy or thermal conductivity was compared.", "properties": {"density": {"bar": "met", "least_change_taken_as_resolved": "12%"}, "Young's modulus": {"bar": "missed, with an error in a change of 21% (23% among films), against a bar of 11% and 64% for predicting no change", "least_change_taken_as_resolved": "26%"}, "refractive index": {"bar": "missed, with an error in a change of 4.1% among films, against a bar of 3.5% and 19% for predicting no change", "least_change_taken_as_resolved": "7%"}, "dielectric constant κ": {"bar": "missed, with an error in a change of 37% (45% among films), against a bar of 15% and 90% for predicting no change", "least_change_taken_as_resolved": "57%"}, "Tauc gap": {"bar": "missed, with an error in a change of 23%, against a bar of 9% and 39% for predicting no change", "least_change_taken_as_resolved": "26%"}, "mean bond length": {"bar": "missed, with an error in a change of 2.7% among films, against a bar of 2% and 22% for predicting no change", "least_change_taken_as_resolved": "4%"}, "mean coordination number": {"bar": "missed, with an error in a change of 13% (15% among films), against a bar of 10% and 69% for predicting no change", "least_change_taken_as_resolved": "17%"}}}, "atoms_in_the_cell": {"La": 5, "O": 70, "Ta": 25}, "density_g_per_cm3": 6.984, "youngs_modulus_gpa": 74.006, "mean_coordination": 5.767, "mean_bond_length_angstrom": 2.061, "formation_energy_ev_per_atom": -3.144, "static_dielectric_constant": 17.68, "refractive_index": 2.023, "tauc_gap_ev": 4.835, "bulk_modulus_gpa": 61.458, "shear_modulus_gpa": 28.479, "electronic_dielectric_constant": 3.941, "hse06_gap_between_levels_at_gamma_ev": 4.752, "failures": [], "structure_from_the_learned_potential": {"cubic_cell_side_angstrom": 11.507, "positions_angstrom": {"La": [[0.715, 6.622, 1.74], [7.356, 4.797, 3.958], [9.681, 4.421, 0.238], [3.432, 11.347, 6.303], [3.83, 0.985, 10.259]], "O": [[3.986, 7.436, 10.643], [2.646, 3.741, 6.024], [1.821, 6.914, 8.971], [1.235, 0.662, 6.843], [0.133, 3.859, 1.809], [5.364, 4.727, 2.336], [5.94, 7.378, 8.625], [4.802, 11.184, 8.315], [10.079, 10.227, 10.481], [0.584, 8.71, 0.318], [5.831, 9.473, 10.251], [6.314, 6.574, 5.141], [3.854, 2.566, 8.617], [7.449, 8.182, 3.118], [3.886, 8.72, 7.999], [6.085, 9.802, 1.438], [10.995, 3.097, 6.816], [0.279, 4.272, 4.608], [4.644, 1.87, 6.175], [0.452, 5.256, 11.037], [10.099, 4.496, 9.241], [7.681, 4.885, 8.236], [7.596, 9.899, 8.042], [3.298, 9.043, 1.555], [1.332, 4.461, 8.239], [0.959, 11.124, 10.52], [4.054, 5.402, 8.046], [11.184, 8.318, 6.784], [2.817, 5.8, 1.347], [1.613, 7.989, 3.468], [7.355, 10.354, 4.358], [8.291, 7.936, 10.323], [6.929, 0.455, 6.496], [10.149, 6.807, 0.765], [10.547, 0.958, 8.574], [1.65, 6.425, 5.979], [10.897, 5.698, 7.177], [8.915, 9.254, 1.082], [2.669, 3.107, 2.399], [7.992, 5.488, 1.884], [6.799, 2.521, 4.253], [5.885, 9.388, 6.287], [8.94, 5.391, 5.782], [7.595, 0.392, 1.962], [8.371, 2.77, 6.751], [5.897, 3.985, 6.565], [1.204, 10.385, 2.349], [5.903, 1.091, 11.079], [10.862, 7.181, 4.541], [4.736, 8.551, 3.79], [2.656, 9.064, 5.489], [9.027, 1.241, 10.99], [0.048, 2.011, 11.243], [3.357, 11.103, 3.993], [8.824, 7.156, 7.865], [8.408, 8.498, 5.669], [7.635, 5.467, 10.712], [7.466, 3.264, 0.775], [5.031, 4.481, 11.355], [9.726, 10.662, 3.034], [9.335, 3.375, 3.227], [9.664, 11.28, 6.329], [2.351, 0.637, 0.824], [10.795, 7.363, 9.683], [0.259, 1.384, 2.427], [5.867, 7.202, 0.781], [0.338, 10.057, 4.863], [2.798, 3.096, 11.393], [11.033, 1.343, 4.693], [3.436, 10.105, 10.934]], "Ta": [[9.747, 7.212, 6.147], [4.121, 3.675, 7.217], [0.24, 5.751, 9.299], [1.814, 10.161, 0.447], [11.056, 3.014, 3.442], [1.023, 4.687, 6.387], [6.486, 5.432, 0.76], [10.722, 0.468, 10.328], [0.945, 8.14, 5.341], [1.495, 2.305, 1.034], [11.373, 11.192, 3.489], [3.769, 4.279, 1.297], [3.078, 9.356, 3.518], [5.704, 9.56, 8.332], [3.653, 7.086, 8.874], [11.024, 1.185, 6.706], [9.254, 4.322, 7.414], [7.992, 10.452, 6.239], [6.394, 8.308, 4.703], [7.821, 9.943, 2.387], [6.555, 2.243, 5.998], [7.573, 6.631, 9.121], [7.446, 1.461, 0.468], [4.924, 8.841, 0.279], [9.951, 8.342, 11.124]]}}, "structure_relaxed_by_dft": {"cubic_cell_side_angstrom": 11.465, "positions_angstrom": {"La": [[0.669, 6.599, 1.772], [7.313, 4.739, 3.95], [9.661, 4.334, 0.22], [3.421, 11.254, 6.298], [3.817, 0.997, 10.206]], "O": [[3.977, 7.4, 10.598], [2.64, 3.726, 5.94], [1.814, 6.891, 8.915], [1.232, 0.644, 6.861], [0.145, 3.842, 1.797], [5.347, 4.749, 2.364], [5.898, 7.376, 8.594], [4.792, 11.159, 8.302], [9.992, 10.242, 10.477], [0.53, 8.697, 0.29], [5.849, 9.458, 10.241], [6.3, 6.525, 5.158], [3.847, 2.583, 8.576], [7.433, 8.126, 3.118], [3.857, 8.734, 7.966], [6.041, 9.773, 1.47], [10.97, 3.099, 6.768], [0.257, 4.299, 4.568], [4.616, 1.844, 6.141], [0.446, 5.233, 11.002], [10.071, 4.454, 9.196], [7.627, 4.822, 8.218], [7.596, 9.842, 8.033], [3.275, 9.03, 1.526], [1.339, 4.412, 8.208], [0.939, 11.109, 10.444], [4.053, 5.406, 7.952], [11.154, 8.266, 6.778], [2.791, 5.828, 1.387], [1.609, 7.974, 3.463], [7.307, 10.315, 4.343], [8.262, 7.902, 10.259], [6.887, 0.419, 6.502], [10.097, 6.763, 0.739], [10.461, 1.018, 8.547], [1.668, 6.396, 5.958], [10.86, 5.676, 7.148], [8.877, 9.195, 1.082], [2.685, 3.101, 2.41], [7.996, 5.481, 1.916], [6.775, 2.446, 4.204], [5.873, 9.351, 6.278], [8.915, 5.35, 5.743], [7.579, 0.393, 1.975], [8.355, 2.726, 6.707], [5.896, 3.957, 6.483], [1.187, 10.331, 2.322], [5.889, 1.059, 11.036], [10.834, 7.172, 4.509], [4.718, 8.498, 3.75], [2.684, 9.018, 5.478], [9.016, 1.381, 11.005], [0.075, 2.039, 11.197], [3.318, 11.081, 3.978], [8.771, 7.079, 7.814], [8.383, 8.46, 5.649], [7.645, 5.427, 10.683], [7.349, 3.285, 0.843], [5.005, 4.526, 11.322], [9.697, 10.586, 3.046], [9.28, 3.333, 3.182], [9.64, 11.233, 6.303], [2.35, 0.626, 0.81], [10.749, 7.337, 9.624], [0.282, 1.375, 2.424], [5.878, 7.191, 0.763], [0.383, 10.038, 4.878], [2.796, 3.121, 11.364], [11.009, 1.352, 4.681], [3.417, 10.065, 10.851]], "Ta": [[9.726, 7.168, 6.112], [4.112, 3.665, 7.147], [0.25, 5.73, 9.256], [1.8, 10.139, 0.414], [11.007, 2.997, 3.437], [1.019, 4.651, 6.356], [6.494, 5.416, 0.777], [10.657, 0.509, 10.298], [0.971, 8.109, 5.349], [1.504, 2.308, 1.042], [11.345, 11.148, 3.489], [3.754, 4.312, 1.316], [3.066, 9.329, 3.489], [5.703, 9.526, 8.329], [3.654, 7.075, 8.814], [10.981, 1.179, 6.692], [9.213, 4.292, 7.386], [7.969, 10.385, 6.225], [6.365, 8.257, 4.69], [7.783, 9.907, 2.389], [6.533, 2.193, 5.955], [7.528, 6.588, 9.091], [7.398, 1.486, 0.502], [4.903, 8.809, 0.278], [9.924, 8.322, 11.086]]}}, "run_times": ["melt and quench on the learned potential PET-MAD-S 1.6 (with VASP's single points, to correct its pressure), 6 runs (100 atoms): 5,688 to 10,580 s each on 4 vCPUs (AMD EPYC, Intel Xeon).", "r²SCAN+rVV10 relaxation in VASP, 6 runs (100 atoms): 851 to 6,715 s each on 16 vCPUs (AMD EPYC, Intel Xeon).", "r²SCAN response to a field in VASP, 4 runs (100 atoms): 1,628 to 3,696 s each on 16 vCPUs (Intel Xeon).", "r²SCAN+rVV10 force constants in VASP, 4 runs (100 atoms): 1,047 to 1,734 s each on 16 vCPUs (AMD EPYC).", "r²SCAN+rVV10 elastic constants in VASP, 6 runs (100 atoms): 1,188 to 1,906 s each on 16 vCPUs (AMD EPYC, Intel Xeon).", "HSE06 levels in VASP, 4 runs (100 atoms): 294 to 343 s each on 16 vCPUs (AMD EPYC, Intel Xeon).", "r²SCAN optical spectrum in VASP, 4 runs (100 atoms): 743 to 1,224 s each on 16 vCPUs (AMD EPYC, Intel Xeon).", "r²SCAN response to a field in VASP (again, by damped steps, as the Born charges had missed their sum rule) (100 atoms): 4,869 s on 16 vCPUs (AMD EPYC)."]}